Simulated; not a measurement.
{"formula": "Pd2PtAu3", "space_group": "P-1", "property": "relaxed structure and formation energy", "method": {"name": "r²SCAN", "program": "our DFT code", "known_error": "On alloys and other crystals with few anions or none in our tests, it missed measured formation enthalpies by 0.05 eV per atom and volumes by 1.5% on average. Its competing phases and elements may have used any of our builds. Put on one zero, their energies agreed within 0.13 meV per atom in nine of ten, but about one magnetic run in fifty ended in another state."}, "notes": ["A learned potential took the relaxation's first steps, and DFT finished it. No distortion of lower symmetry was looked for, except any that an order of spins or orbitals brings, so the crystal may be unstable against one.", "The values with spin–orbit coupling rest on a further run, with no atom moved. All the others leave it out. In our tests on six compounds, our DFT code and VASP differed by 0.01 eV per atom on average in the coupling's effect on the formation energy.", "The hull is built from a list of measured and predicted phases of these elements, in the same method. Most of those were relaxed by a learned potential and then loosely by DFT, which in a few left the potential's cell as it was.", "In our tests the cohesive energies of 22 transition metals missed by 0.4 eV per atom on average, and a compound carries its elements' errors in proportion.", "The states at the Fermi level are averaged over about 0.1 eV.", "A label such as Pd1 counts that element's sites, in the structure's order.", "The formation energy is relative to fcc Pd (ferromagnetic in r²SCAN, unlike the real metal; the moments lower that metal by about 10 meV per Pd atom), fcc Pt and fcc Au.", "Our list of phases has no other structure of this formula, so none was compared."], "structure": {"cell": {"a": 4.898, "b": 6.365, "c": 6.992, "alpha": 68.2, "beta": 90.06, "gamma": 75.27}, "sites": [["Pd", "2i", 0.1212, 0.3781, 0.3726], ["Pd", "2i", 0.3721, 0.1335, 0.1236], ["Pt", "2i", 0.2077, 0.617, 0.9608], ["Au", "2i", 0.0459, 0.1209, 0.7941], ["Au", "2i", 0.2939, 0.8743, 0.5436], ["Au", "2i", 0.4605, 0.3711, 0.7111]], "relaxed_in": "r²SCAN", "before_relaxation": {"source": "a calculated one from the Alexandria database", "space_group": "P-1", "cell": {"a": 4.946, "b": 6.432, "c": 7.063, "alpha": 68.01, "beta": 89.75, "gamma": 75.08}, "sites": [["Pd", "2i", 0.1208, 0.3777, 0.3725], ["Pd", "2i", 0.3717, 0.1335, 0.1236], ["Pt", "2i", 0.2074, 0.617, 0.9612], ["Au", "2i", 0.0463, 0.121, 0.7941], ["Au", "2i", 0.294, 0.8741, 0.5437], ["Au", "2i", 0.4612, 0.3714, 0.7113]]}}, "values": {"formation_energy_eV_per_atom": -0.058, "energy_above_hull_meV_per_atom": 32, "cohesive_energy_eV_per_atom": 4.08, "band_gap_eV": 0.0, "states_at_fermi_level_per_eV_per_atom": 0.58, "unenhanced_sommerfeld_coefficient_mJ_per_K2_per_mol_of_atoms": 1.36, "density_g_per_cm3": 17.04, "volume_Å3_per_atom": 16.22, "magnetic_order": "none", "formation_energy_with_spin_orbit_eV_per_atom": -0.068, "band_gap_with_spin_orbit_eV": 0.0, "states_at_fermi_level_with_spin_orbit_per_eV_per_atom": 0.6, "dimensions_of_bonding": 3, "is_polar": false, "nearest_neighbours_Å": {"Pd–Pt": 2.75, "Pd–Au": 2.81, "Au–Au": 2.82}, "neighbours": {"Pd1": "2 Pt at 2.80 and 2.82 Å, 8 Au at 2.83 to 2.87 Å and 2 Pd at 2.83 and 2.85 Å [cuboctahedron]", "Pd2": "3 Pt (1 at 2.75, 1 at 2.82 and 1 at 2.84 Å), 7 Au at 2.81 to 2.87 Å and 2 Pd at 2.83 and 2.92 Å [cuboctahedron]", "Pt": "5 Pd at 2.75 to 2.84 Å, 2 Pt at 2.76 and 2.82 Å and 5 Au at 2.84 to 2.89 Å [cuboctahedron]", "Au1": "5 Au (2 at 2.82, 2 at 2.84 and 1 at 2.87 Å), 5 Pd (2 at 2.84, 2 at 2.85 and 1 at 2.87 Å) and 2 Pt at 2.86 and 2.89 Å [cuboctahedron]", "Au2": "6 Au at 2.82 to 2.87 Å, 5 Pd at 2.82 to 2.87 Å and 1 Pt at 2.86 Å [cuboctahedron]", "Au3": "5 Pd at 2.81 to 2.87 Å, 5 Au at 2.82 to 2.88 Å and 2 Pt at 2.84 and 2.85 Å [cuboctahedron]"}, "lowest_mixture_of_other_formulas": [{"formula": "Pd4Au7", "space_group": "P-1", "share_of_atoms": 0.611, "formation_energy_eV_per_atom": -0.107, "structure_is_by_analogy": true}, {"formula": "PdAu", "space_group": "I4_1/amd", "share_of_atoms": 0.222, "formation_energy_eV_per_atom": -0.111, "structure_is_from": "our own calculations"}, {"formula": "Pt", "share_of_atoms": 0.167}], "energy_above_that_mixture_meV_per_atom": 32}, "notes_on_the_results": {"notes": ["No lower state came from starting with parallel or opposed spins."]}, "run_times": {"relaxation_and_ground_state": ["The learned potential PET-MAD, first guess at the structure, which DFT may not use (12 atoms): 11 s on 4 vCPUs (AMD EPYC).", "Our DFT code, r²SCAN single point (12 atoms, 48 k-points, spin-polarised): 40 s on 4 vCPUs (Intel Xeon).", "Our DFT code, r²SCAN single point, 14 runs: from 8 s (12 atoms, 192 k-points, light settings) to 67 s (24 atoms, 100 k-points, spin-polarised, light settings) on 16 vCPUs, summing to 5.9 min.", "Our DFT code, r²SCAN relaxation, 2 runs (12 atoms): 20 s (216 k-points, 5 steps) and 43 s (480 k-points, 4 steps) on 16 vCPUs.", "Our DFT code, r²SCAN single point with band energies (12 atoms, 240 k-points, bands at 594 k-points): 21 s on 16 vCPUs (AMD EPYC).", "Our DFT code, r²SCAN single point with density of states (12 atoms, 112 k-points, 896-point k-mesh for the density of states): 16 s on 16 vCPUs (AMD EPYC).", "Our DFT code, r²SCAN+SOC single point with density of states (12 atoms, 112 k-points, 896-point k-mesh for the density of states): 2.8 min on 16 vCPUs (Intel Xeon).", "Together these used 2.8 vCPU-hours."]}}